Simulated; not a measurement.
{"formula": "CsAg2Sc3Se6", "space_group": "C2/m", "property": "electric field gradients and quadrupole couplings", "method": {"name": "r²SCAN+rVV10", "program": "dft", "known_error": "In our tests on 74 crystals, 83 quadrupole couplings of various elements lay typically 10% from the measured ones, and within 25% four times in five, though small ones can be far off."}, "notes": ["The gradients are for atoms at rest. Vzz is the tensor's principal value of largest size. A coupling is the size of eQVzz/h, for the isotope's tabulated quadrupole moment Q (Stone, IAEA, INDC(NDS)-0833, 2021). A site's number counts its element's sites in the structure's order.", "The remaining notes are on the crystal's structure and ground state.", "r²SCAN+rVV10 puts Cu's and Ag's filled d levels too high, so such a compound's gap is typically 0.6 to 1.1 eV too narrow, and can close."], "caution": "Some of these results are doubtful; see the notes after them.", "values": {"sites": {"Cs": {"Vzz_1e21_V_per_m2": -8.36, "asymmetry": 0.91, "isotope": "133Cs", "quadrupole_coupling_size_MHz": 0.693, "highest_NQR_line_MHz": 0.135}, "Ag": {"Vzz_1e21_V_per_m2": -7.96, "asymmetry": 0.28}, "Sc1": {"Vzz_1e21_V_per_m2": -0.48, "asymmetry": 0.93, "Vzz_axis": "at 74° to its shortest bond (to Se)", "isotope": "45Sc", "quadrupole_coupling_size_MHz": 2.53, "highest_NQR_line_MHz": 0.492}, "Sc2": {"Vzz_1e21_V_per_m2": -0.41, "asymmetry": 0.72, "Vzz_axis": "at 86° to its shortest bond (to Se)", "isotope": "45Sc", "quadrupole_coupling_size_MHz": 2.17, "highest_NQR_line_MHz": 0.44}, "Se1": {"Vzz_1e21_V_per_m2": 1.83, "asymmetry": 0.09}, "Se2": {"Vzz_1e21_V_per_m2": 13.4, "asymmetry": 0.51}, "Se3": {"Vzz_1e21_V_per_m2": 9.48, "asymmetry": 0.3}}}, "structure": {"cell": {"a": 16.432, "b": 3.926, "c": 10.2, "beta": 110.6}, "sites": [["Cs", "2a", 0, 0, 0], ["Ag", "4i", 0.3033, 0, 0.0821], ["Sc", "2c", 0, 0, 0.5], ["Sc", "4i", 0.285, 0, 0.3627], ["Se", "4i", 0.1479, 0, 0.448], ["Se", "4i", 0.2973, 0, 0.8253], ["Se", "4i", 0.4378, 0, 0.3092]], "relaxed_in": "r²SCAN+rVV10", "starting_structure": "a calculated one, made by putting other elements into a structure from the Materials Project or the Crystallography Open Database and relaxing it with the learned potential PET-OMat"}, "ground_state": {"method": "r²SCAN+rVV10", "program": "dft", "energy_above_hull_meV_per_atom": 21, "magnetic_order": "none"}, "notes_on_the_results": {"notes": ["Where the asymmetry is near 1, Vzz's sign and axis say little."]}, "run_times": {"this_property": ["r²SCAN+rVV10 single point with electric field gradients (12 atoms, 120 k-points): 16 s on 16 vCPUs (Intel Xeon)."]}}